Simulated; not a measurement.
{"property": "core-level binding energies and their shifts (XPS)", "surface": "amorphous SiO₂ with 4.1 OH per nm²", "species": "NEt3 (triethylamine), adsorbed whole. No atom of it is within bonding distance of the surface. It accepts 1 hydrogen bond.", "structure_from": "r²SCAN+rVV10 in our DFT code relaxed it, after a search with a learned potential. It's the lowest structure found in which the adsorbate stays whole, but the search also met a lower product of a reaction. In that functional it lies at -1.03 eV from the clean slab and the free adsorbate.", "series": ["Core levels after adsorption of NEt3 on the metals, nitrides and oxides that meet in selective deposition, changing the surface", "Core levels after adsorption of NEt3 on amorphous SiO₂, changing how the surface is ended"], "slab": "The slab was cut from a glass that the learned potential PET-MAD-S 1.6 quenched from the melt, and that r²SCAN+rVV10 relaxed to zero stress. Its lower part is held, and the cut bonds there are capped with H or OH. That potential chose which silanols to condense, and annealed the top, and r²SCAN+rVV10 then chose among several forms. Here its cell has 60 O, 29 Si, 27 H, 6 C and N in all, on 1.45 nm², which makes 0.69 of the added species per nm². This is one patch of 1.5 nm² of one glass, whose sites differ from each other and from other patches'. It has strained small rings, and hollows about 5 Å deep. The clean face is metastable, as a rearranged form of a slab of 101 atoms lies about 1.6 eV lower in r²SCAN+rVV10.", "definition": "A binding energy is the energy that takes one electron out of that atom's core shell, with the other electrons relaxed and the nuclei held, as in the main line of an X-ray photoelectron spectrum (XPS). It counts from the clean face's vacuum level, with the substrate's own lines held where they are on the clean face, as spectra are aligned in practice. A measured spectrum counts from the sample's Fermi level, and so lies several eV lower, so it's the distances between the lines here, the substrate's included, that compare with one. A shift is this line less the other, so that a positive one is a higher binding energy. Its initial-state part is the change in the depth of the shell's Kohn–Sham level without a hole, and its final-state part is the rest, which is negative where the hole is better screened. Satellites, multiplets and vibrations are left out.", "method": "Plane-wave PAW DFT in VASP 6.6.1, in r²SCAN, HSE06 and PBEsol, all on that one structure, with a cutoff of 450 eV, real-space projectors, Gaussian smearing of 0.05 eV, the Γ point, and the Coulomb kernel cut off across the vacuum. The PAW files are O, Si_GW, H, C and N_GW. Each energy is the difference of two self-consistent total energies, with and without the hole (ΔSCF). The hole is spherical and has no spin, and the rest of the core is frozen. The runs have no spin. The electron leaves the slab. Our own classical correction turns the thin slab, with a hole in every cell, into a thick solid with one hole. It treats the hole as a charge in a layered dielectric (after Komsa and Pasquarello, Phys. Rev. Lett. 110, 095505, 2013), whose permittivity is the slab's own answer to a field in r²SCAN. With a hole the bands' fillings are held, with few or no empty bands, so VASP's warnings of too few bands and of their order are expected. The energy is minimised until a step gains under 3 meV, or for at most 16 steps (twice, if those still gain over 30), in PBEsol from the ground state's orbitals, and then in each other functional from the last one's. That aims at the state which grows out of the ground state, though where the hole pulls an empty level down, electrons can drift into it. Charges are Bader's, from critic2, and count the hole's own. They're only a rough guide to a shift, since a hole makes its atom's basin swell, and the border between two atoms of one element moves easily. So a species' gain of Bader electrons overstates what the hole draws from the slab, most of all where its atom is bonded to the surface. A bond here is a distance within about 0.4 Å of the sum of two covalent radii.", "scale": "The calculation gives only differences, so each functional is made to match one measured line of each element, which no shift depends on: N 1s at 405.52 eV in NH3 gas (as given by Jana and Herbert, 2023); C 1s at 290.84 eV in CH4 gas (as given by Wang and Chong, 2025); O 1s at 539.9 eV in H2O gas (as given by Ozaki et al., 2016); Si 2p3/2 at 107.1 eV in SiH4 gas (our estimate from the 107.3 eV that Ozaki et al., 2016 give for Si 2p, which we take for the doublet's centre).", "known_errors": "Our lab check was on OH, water and small molecules on oxides, half of them on TiO₂. r²SCAN missed 14 measured shifts between two lines of one element in one sample by 0.30 eV on average, or 11% of their mean size (HSE06 by 0.31 eV and PBEsol by 0.29 eV), and by 1.1 at most, and had the right sign in 14 of the 14 of 0.2 eV or more. It missed 4 distances between lines of unlike elements by 0.34 eV on average, or 0.16% (HSE06 by 0.26 eV and PBEsol by 0.53 eV), and by 0.5 at most. That met our own marks. It had no case like this one, with such a species on this sort of substrate, so these values' errors may be larger. On the molecules by which we chose the PAW files, r²SCAN's shifts differed on average from those of all-electron PySCF, whose whole core relaxes, by 0.04 eV for N (1%; 8 molecules; 0.02 eV in the final-state part alone), 0.05 eV for C (1%; 10 molecules; 0.03 eV in the final-state part alone), 0.03 eV for O (2%; 8 molecules; 0.05 eV in the final-state part alone) and 0.18 eV for Si (7%; 6 molecules; 0.11 eV in the final-state part alone). In tests on a few insulators and semiconductors, a line moved by 0.03 eV on average and 0.16 at most with the holes twice as far apart, at the same coverage (21 holes, in PBEsol); by 0.03 eV on average and 0.10 at most with a thicker slab (9 holes, in PBEsol); by 0.01 eV on average and 0.08 at most with a finer k-mesh (15 holes, in PBEsol); by 0.03 eV on average and 0.13 at most with a cutoff of 600 eV and exact projectors (9 holes, in r²SCAN). Between our thin slabs of one compound, the distance of the substrate's own lines from each other varies by up to about 0.4 eV (0.7 in SrTiO₃). No shift of a surface species from a free molecule was checked against measurements, and such a one also has the error of the face's vacuum level. The lines are for this coverage, and include the field of the species in the other cells. In three PBEsol tests outside metals, a quarter of the coverage moved a line by 0.14 to 0.37 eV, or 14 to 27% of the species' change to the vacuum level. A line also depends on its structure: bonds 0.02 Å shorter moved one molecule's Hf 4f by 0.22 eV.", "substrate": {"about": "Its own lines are of a hole on one atom near the clean slab's middle, which is only 5 Å under its outermost atoms, moved by their initial-state shifts to the mean of that element's atoms there.", "binding_energy_eV": {"Si 2p3/2": {"r²SCAN": 108.86, "HSE06": 108.91, "PBEsol": 108.59}, "O 1s": {"r²SCAN": 538.2, "HSE06": 538.17, "PBEsol": 538.16}}, "standard_deviation_of_those_atoms'_levels_in_r²SCAN_eV": {"Si": 0.18, "O": 0.16}, "electronic_permittivity_in_the_slab's_middle_in_r²SCAN": 2.3, "change_of_the_vacuum_level_from_the_clean_face's_in_r²SCAN_eV": -0.46}, "lines": [{"line": "N 1s", "atom": "N1", "which_is": "N in NEt3 (which has no bond to the surface), bonded to 3 C", "atoms_like_it_with_itself": 1, "bond_lengths_ang": {"C": [1.47, 1.47, 1.48]}, "hydrogen_bonds": ["accepted from O, 1.54 Å from the H"], "height_over_the_clean_face's_outermost_heavy_atom_ang": 1.6, "binding_energy_eV": {"r²SCAN": 404.83, "HSE06": 404.89, "PBEsol": 404.96}, "shifts": [{"from": "free NEt3's N bonded to 3 C", "eV": {"r²SCAN": 0.65, "HSE06": 0.66, "PBEsol": 0.62}, "initial-state_part_in_r²SCAN_eV": 1.37, "final-state_part_in_r²SCAN_eV": -0.72}], "in_r²SCAN": {"bader_charge_without_and_with_the_hole_e": [-1.15, -1.14], "species'_gain_of_bader_electrons_with_the_hole": 0.11, "correction_for_the_hole's_images_already_included_eV": 2.55}}, {"line": "C 1s", "atom": "C2", "which_is": "C in NEt3 (which has no bond to the surface), bonded to 2 H, N and C", "atoms_like_it_with_itself": 3, "bond_lengths_ang": {"H": [1.09, 1.1], "N": [1.47], "C": [1.52]}, "height_over_the_clean_face's_outermost_heavy_atom_ang": 2.4, "binding_energy_eV": {"r²SCAN": 291.28, "HSE06": 291.32, "PBEsol": 291.28}, "shifts": [{"from": "free NEt3's C bonded to 2 H, N and C", "eV": {"r²SCAN": 0.24, "HSE06": 0.24, "PBEsol": 0.18}, "initial-state_part_in_r²SCAN_eV": 0.8, "final-state_part_in_r²SCAN_eV": -0.56}], "in_r²SCAN": {"bader_charge_without_and_with_the_hole_e": [0.39, -0.74], "species'_gain_of_bader_electrons_with_the_hole": 0.06, "range_of_the_like_atoms'_initial-state_shifts_from_this_one_eV": [-0.07, 0.01], "correction_for_the_hole's_images_already_included_eV": 2.59}}, {"line": "C 1s", "atom": "C3", "which_is": "C in NEt3 (which has no bond to the surface), bonded to 3 H and C", "atoms_like_it_with_itself": 3, "bond_lengths_ang": {"H": [1.09, 1.09, 1.09], "C": [1.52]}, "height_over_the_clean_face's_outermost_heavy_atom_ang": 1.6, "binding_energy_eV": {"r²SCAN": 290.36, "HSE06": 290.37, "PBEsol": 290.34}, "shifts": [{"from": "free NEt3's C bonded to 3 H and C", "eV": {"r²SCAN": 0.0, "HSE06": 0.0, "PBEsol": -0.06}, "initial-state_part_in_r²SCAN_eV": 0.61, "final-state_part_in_r²SCAN_eV": -0.61}], "in_r²SCAN": {"bader_charge_without_and_with_the_hole_e": [0.03, -1.12], "species'_gain_of_bader_electrons_with_the_hole": 0.05, "correction_for_the_hole's_images_already_included_eV": 2.54}}], "agreement_of_the_functionals": {"shifts_whose_sign_they_agree_on": 2, "shifts_whose_sign_they_disagree_on": 0, "other_shifts_within_0.1_eV_of_zero_in_one_or_more": 1, "their_mean_span": "0.05 eV, or 17% of the shifts' mean size"}, "structure": {"about": "In Å, with z along the outward normal. The atoms with lines are numbered, and the rest of the species and the slab's nearest atoms follow.", "cell_ang": [[12.048, 0.0, 0.0], [-0.184, 12.041, 0.0], [0.0, 0.0, 24.0]], "atoms": ["N1 0.00 0.00 0.00", "C2 -1.07 0.67 0.77", "C3 2.36 -0.80 -0.01", "C -0.75 2.11 1.11", "C 1.22 -0.20 0.80", "C -0.49 -1.23 -0.65", "C -0.80 -2.41 0.27", "H 0.05 2.20 1.85", "H -1.64 2.59 1.53", "H -0.46 2.66 0.22", "H -1.30 0.10 1.68", "H -1.96 0.64 0.14", "H 1.00 -0.82 1.68", "H 1.52 0.78 1.17", "H 2.17 -1.84 -0.29", "H 3.28 -0.78 0.58", "H 2.53 -0.22 -0.92", "H 0.25 -1.53 -1.40", "H -1.39 -0.95 -1.20", "H -1.23 -3.22 -0.32", "H -1.52 -2.14 1.04", "H 0.10 -2.79 0.76", "H 0.37 0.94 -1.17", "H -2.46 -0.96 -3.36", "O 0.59 1.55 -1.99", "O -3.31 -1.10 -2.94", "O 1.75 -3.64 -2.35", "O -0.74 -4.19 -3.01", "O -0.11 -0.15 -3.92", "O 3.88 -1.89 -2.90", "O -3.33 -3.94 -2.40", "O -1.90 1.59 -2.99", "H -3.43 -3.01 -2.67", "Si -0.32 1.37 -3.28", "Si -2.22 -4.90 -3.04", "Si 2.76 -2.93 -3.41", "O 1.81 -2.06 -4.40", "O -3.30 3.41 -1.59", "H -1.21 -6.44 -1.86"]}, "run_times": ["the ground state of a slab in VASP, in PBEsol and then r²SCAN and then HSE06, with its answer to a field (123 atoms): 895 s on 16 vCPUs (Intel Xeon).", "a core hole of a slab in VASP, in PBEsol and then r²SCAN and then HSE06, 3 runs (123 atoms): 549 to 627 s each on 16 vCPUs (AMD EPYC)."]}